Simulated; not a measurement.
{"formula": "WCoPt2", "space_group": "I4/mmm", "property": "magnetic ground state among collinear orders", "method": {"name": "r²SCAN", "program": "dft", "known_error": "On metals of V to Ni other than oxides and halides in our tests, it told rightly whether a magnet has a net moment or is an antiferromagnet in 82 of 96, made strong magnets' net moments 14% too large on average, and gave moments to 13 of 22 that have no magnetic order. Its competing phases and elements may have used any of our builds. Put on one zero, their energies agreed within 0.13 meV per atom in nine of ten, but about one magnetic run in fifty ended in another state."}, "notes": ["The moments are spins alone, and a site's is that within a sphere whose radius is about 0.4 of its atom's shortest bond.", "The values with spin–orbit coupling rest on a further run, with no atom moved and the spins started along c. All the others leave it out.", "r²SCAN puts the magnetic metals Cr, Fe and Co too low in energy beside many of their compounds, so one that has been made can seem unstable, most of all where that element is among its competing phases.", "Plain r²SCAN's moments in the antiferromagnetic metals that we tested were about right where the measured ones are large, but 1 to 2 μB too high where those are about 2 μB or less. Plain r²SCAN also gives moments, small or large, to many metals that have no magnetic order."], "caution": "Some of these results are doubtful; see the notes after them.", "values": {"magnetic_order": "antiferromagnetic", "kind_of_order_is_decided_in_this_method": true, "net_moment_μB_per_formula_unit": 0.0, "site_moments_μB": {"Co": [1.72, -1.72]}, "with_spin_orbit": {"sizes_of_spin_moments_μB": {"Co": 1.7}}, "without_it_on_the_same_k_points": {"sizes_of_spin_moments_μB": {"Co": 1.72}}, "list_of_orders_from_another_structure_or_filling": [{"order": "the ground state's order (spins opposed in half of the Co–Co pairs at 3.80 Å and half at 4.76 Å)", "energy_meV_per_magnetic_atom": -65}, {"order": "spins opposed in all of the Co–Co pairs at 3.80 Å and half at 4.76 Å", "energy_meV_per_magnetic_atom": -16.9}, {"order": "parallel spins", "energy_meV_per_magnetic_atom": 0}, {"order": "spins opposed in none of the Co–Co pairs at 3.80 Å and all at 4.76 Å", "energy_meV_per_magnetic_atom": 44}]}, "structure": {"cell": {"a": 3.802, "c": 7.876}, "sites": [["W", "2a", 0, 0, 0], ["Co", "2b", 0, 0, 0.5], ["Pt", "4d", 0, 0.5, 0.25]], "relaxed_in": "r²SCAN", "starting_structure": "a calculated one from the Alexandria database"}, "ground_state": {"method": "r²SCAN", "program": "dft", "energy_above_hull_meV_per_atom": 105}, "notes_on_the_results": {"notes": ["By their coarse meshes of k-points, the list's energies can be several meV off.", "The runs in the list of orders had another structure, spin state or filling of the orbitals than the ground state, so their energies don't measure the coupling of its spins.", "Spins are opposed in half of the Co–Co pairs at 3.80 Å and in half at 4.77 Å. The spins form alternating (101) layers, 3.4 Å apart.", "This is the lowest state found from five collinear starts. The list's distances and energies, per Co, are from rougher runs with fewer k-points, on the structure to which parallel spins first relaxed. With the two compared states relaxed and with the full k-points, this state lies 31 meV per Co below parallel spins. The list leaves out the state without moments, which lies at +226.", "Parallel spins gain 42 meV per Co by a distortion that changes the crystal's symmetry, to which an opposed order led, and the comparison allows for that.", "In its magnetic order, a distortion strains the crystal by up to 1.2% and shifts atoms by up to 0.01 Å, which is averaged out in the structure that is given."]}}